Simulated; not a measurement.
{"material": "P6₃/mmc Pt₂B(0001) on P-3m1 TiTe₂(0001)", "family": "joints between two conductors", "design": {"substrate": "TiTe2", "film": "Pt2B", "fit": 1}, "method": "One abrupt interface between two stoichiometric slabs in vacuum, at 0 K, with the film strained to the substrate. Each crystal was relaxed beforehand in r²SCAN+rVV10 in VASP. The learned potential PET-MAD ranked its faces and endings, and with D3 chose the arrangement, and but for a ferromagnet set the film's thinning and inner displacements and each slab's far face, which DFT holds as they are. r²SCAN+rVV10 in our DFT code (PAW, 480 eV, dipole correction) relaxed up to 6 Å on each side of the interface, and the same atoms of each slab alone, for up to three pairs of endings. The values are those of the pair with the highest work of separation less what its two cuts cost in the potential.", "check_against_measurements": {"summary": "The works were compared with published values for 30 pairs. The 6 pairs of solid elements, whose values rest on estimated surface energies, were 0.27 J/m² off (root mean square), but the 24 of a metal on a carbide, nitride or boride, mostly measured as liquid drops and then raised by 28% (the median by which the solid metals' calculated surface energies exceed their liquids' measured surface tensions), were 1.3 J/m² too high on average, and their differences hardly beat predicting none (1.15 against 1.26 J/m²). The work functions of 41 faces, nearly all of elements, were 0.31 eV off, and 0.11 eV too low on average. Works between other compounds, and the distance, are unchecked. About a fifth of the library was added after this comparison: most of its magnets, ordered alloys and semimetals, every crystal of over 24 atoms, and those with Pr, Nd or a noble gas.", "properties": {"work of separation": {"bar": "missed, with an error in a change of 1.18 J/m², against a bar of 0.45 and 1.44 for predicting no change", "least_change_taken_as_resolved": "1.45 J/m²"}, "contact potential": {"bar": "missed, with an error in a change of 0.41 eV, against a bar of 0.30 and 0.82 for predicting no change", "least_change_taken_as_resolved": "0.45 eV"}}}, "warnings": ["Nothing tests whether the two crystals would react, or whether this interface could be grown. Other faces, endings or oxygen contents can give very different values."], "substrate": {"formula": "TiTe2", "space_group": "P-3m1", "lattice_lengths_A": [3.782, 3.782, 6.66], "face": "(0001)", "cells_in_the_ending": 1, "outer_planes_before_relaxing": "Te, Ti at 1.7 Å", "bare_work_function_eV": 5.02}, "film": {"formula": "Pt2B", "space_group": "P6_3/mmc", "lattice_lengths_A": [2.923, 2.923, 10.326], "face": "(0001)", "cells_in_the_ending": 1, "outer_planes_before_relaxing": "Pt, B at 1.4 Å, Pt at 2.8 Å", "bare_work_function_eV": 5.41}, "fit": "7 cells of Pt₂B(0001) on 4 of TiTe₂(0001), with [1-540] along [11-20], in 49.6 Å² and 87 atoms; the film is strained by −2.2% and −2.2% in the plane and +2.7% along its normal", "values": {"work_of_separation_J_per_m2": 1.22, "shortest_distance_across_A": 2.68, "contact_potential_eV": 0.39}, "standard_errors": {}, "definitions": {"work_of_separation_J_per_m2": "The energy to part the interface into two relaxed slabs, with the film still strained.", "shortest_distance_across_A": "The shortest distance between an atom of the substrate and one of the film.", "contact_potential_eV": "The film's work function less the substrate's, on the bare faces that join."}, "search": ["the learned potential PET-MAD, with D3's dispersion, relaxed 32 placings, and has a work of separation of 1.23 J/m² for this one", "TiTe₂ ends, before relaxing and in one cell of its face, in Te, Ti at 1.7 Å", "Pt₂B ends, before relaxing and in one cell of its face, in Pt, B at 1.4 Å, Pt at 2.8 Å"], "other_endings": [], "bonding": "shortest distance across 2.68 Å (Pt–Te, the film's atom first); contacts within 1.17 times their covalent radii and 0.7 Å of both atoms' shortest: Pt–Te 12.1 per nm² at 2.68–3.04 Å", "structure": {"cell_A": [[7.565, 0.0, 0.0], [-3.782, 6.551, 0.0], [0.0, 0.0, 40.32]], "symbols": "Te Ti Te Te Ti Te Te Ti Te Te Ti Te Te Ti Te Te Ti Te Te Ti Te Te Ti Te Pt B Pt Pt B Pt Pt B Pt Pt B Pt Pt B Pt Pt B Pt Pt B Pt Pt B Pt Pt B Pt Pt B Pt Pt B Pt Pt B Pt Pt B Pt Pt B Pt Pt B Pt Pt B Pt Pt B Pt Pt B Pt Pt B Pt Pt B Pt Pt B Pt", "substrate_atoms": 24, "positions_from_the_learned_potential_A": [[1.88, 1.09, 7.13], [3.77, 6.54, 8.84], [-0.01, 2.18, 10.55], [1.89, 1.09, 13.7], [3.78, 6.53, 15.38], [0.02, 2.14, 17.08], [-0.01, 4.36, 7.13], [5.66, 3.26, 8.84], [-1.9, 5.46, 10.55], [-0.02, 4.36, 13.71], [-1.89, 3.28, 15.44], [-1.86, 5.5, 17.1], [5.67, 1.09, 7.13], [-0.01, 6.54, 8.84], [3.77, 2.18, 10.55], [5.69, 1.11, 13.72], [3.8, 0.0, 15.38], [3.74, 2.2, 17.08], [3.78, 4.36, 7.13], [1.88, 3.26, 8.84], [1.88, 5.46, 10.55], [3.8, 4.35, 13.71], [1.89, 3.29, 15.37], [1.89, 5.45, 17.15], [0.85, 4.25, 33.19], [0.31, 5.82, 31.8], [0.85, 4.26, 30.31], [0.31, 5.82, 27.89], [0.85, 4.26, 26.46], [0.31, 5.82, 25.03], [0.85, 4.28, 22.64], [0.29, 5.84, 21.17], [0.85, 4.28, 19.78], [-1.31, 6.13, 33.19], [1.94, 1.14, 31.8], [-1.31, 6.13, 30.31], [1.93, 1.14, 27.89], [-1.31, 6.13, 26.46], [1.93, 1.14, 25.03], [-1.33, 6.14, 22.58], [1.93, 1.15, 21.14], [-1.35, 6.12, 19.72], [-1.85, 3.32, 33.19], [-2.39, 4.88, 31.8], [-1.85, 3.33, 30.31], [-2.39, 4.88, 27.89], [-1.85, 3.33, 26.46], [-2.39, 4.89, 25.03], [-1.86, 3.33, 22.66], [-2.43, 4.87, 21.19], [-1.86, 3.33, 19.81], [0.31, 1.45, 33.19], [-0.23, 3.01, 31.8], [0.31, 1.46, 30.31], [-0.23, 3.01, 27.89], [0.31, 1.45, 26.46], [-0.23, 3.01, 25.03], [0.3, 1.47, 22.57], [-0.23, 3.06, 21.18], [0.3, 1.5, 19.71], [3.55, 5.19, 33.19], [6.8, 0.2, 31.8], [3.56, 5.2, 30.31], [6.8, 0.21, 27.89], [3.55, 5.2, 26.46], [6.8, 0.21, 25.03], [3.54, 5.21, 22.65], [6.8, 0.22, 21.17], [3.54, 5.2, 19.79], [3.01, 2.38, 33.19], [2.48, 3.95, 31.8], [3.02, 2.39, 30.31], [2.47, 3.95, 27.89], [3.01, 2.39, 26.46], [2.47, 3.95, 25.03], [3.01, 2.39, 22.58], [2.47, 3.94, 21.17], [3.04, 2.37, 19.72], [5.17, 0.51, 33.19], [4.64, 2.08, 31.8], [5.18, 0.52, 30.31], [4.63, 2.08, 27.89], [5.17, 0.52, 26.46], [4.63, 2.08, 25.03], [5.17, 0.52, 22.65], [4.66, 2.07, 21.19], [5.17, 0.52, 19.8]], "relaxed_positions_A": [[1.88, 1.09, 7.13], [3.77, 6.54, 8.84], [-0.01, 2.18, 10.55], [1.89, 1.09, 13.78], [3.77, 6.53, 15.42], [0.01, 2.13, 17.11], [-0.01, 4.36, 7.13], [5.66, 3.26, 8.84], [-1.9, 5.46, 10.55], [-0.01, 4.37, 13.77], [-1.9, 3.28, 15.46], [-1.86, 5.5, 17.13], [5.67, 1.09, 7.13], [-0.01, 6.54, 8.84], [3.77, 2.18, 10.55], [5.68, 1.1, 13.78], [3.8, -0.01, 15.42], [3.73, 2.2, 17.11], [3.78, 4.36, 7.13], [1.88, 3.26, 8.84], [1.88, 5.46, 10.55], [3.78, 4.36, 13.77], [1.88, 3.3, 15.42], [1.88, 5.46, 17.25], [0.86, 4.24, 33.16], [0.32, 5.8, 31.77], [0.86, 4.25, 30.28], [0.32, 5.8, 27.86], [0.86, 4.24, 26.43], [0.32, 5.8, 25.0], [0.85, 4.29, 22.6], [0.29, 5.84, 21.16], [0.84, 4.3, 19.77], [-1.3, 6.11, 33.16], [1.94, 1.12, 31.77], [-1.3, 6.12, 30.28], [1.94, 1.12, 27.86], [-1.3, 6.12, 26.43], [1.94, 1.13, 25.0], [-1.35, 6.13, 22.54], [1.92, 1.15, 21.13], [-1.38, 6.12, 19.7], [-1.84, 3.3, 33.16], [-2.38, 4.87, 31.77], [-1.84, 3.31, 30.28], [-2.38, 4.87, 27.86], [-1.84, 3.31, 26.43], [-2.38, 4.87, 25.0], [-1.86, 3.33, 22.62], [-2.43, 4.86, 21.16], [-1.86, 3.34, 19.74], [0.32, 1.43, 33.16], [-0.22, 2.99, 31.77], [0.32, 1.44, 30.28], [-0.22, 3.0, 27.86], [0.32, 1.44, 26.43], [-0.22, 3.0, 25.0], [0.3, 1.49, 22.53], [-0.24, 3.07, 21.16], [0.31, 1.52, 19.7], [3.56, 5.17, 33.16], [6.8, 0.19, 31.77], [3.56, 5.18, 30.28], [6.8, 0.19, 27.86], [3.56, 5.18, 26.43], [6.8, 0.19, 25.0], [3.53, 5.2, 22.6], [6.81, 0.21, 21.16], [3.52, 5.18, 19.77], [3.02, 2.37, 33.16], [2.48, 3.93, 31.77], [3.02, 2.37, 30.28], [2.48, 3.93, 27.86], [3.02, 2.37, 26.43], [2.48, 3.93, 25.0], [3.03, 2.38, 22.53], [2.46, 3.93, 21.16], [3.05, 2.35, 19.7], [5.18, 0.49, 33.16], [4.64, 2.06, 31.77], [5.18, 0.5, 30.28], [4.64, 2.06, 27.86], [5.18, 0.5, 26.43], [4.64, 2.06, 25.0], [5.17, 0.51, 22.61], [4.67, 2.07, 21.16], [5.2, 0.52, 19.78]], "largest_force_eV_per_A": 0.02}, "run_times": ["structure search with the learned potential PET-MAD and D3 (87 atoms): 85 s on 16 vCPUs (AMD EPYC).", "r²SCAN+rVV10 relaxation of a slab in our DFT code, 3 runs (24 to 87 atoms): 58 to 335 s each on 16 vCPUs (AMD EPYC, Intel Xeon).", "r²SCAN+rVV10 single point of a slab in our DFT code, 3 runs (24 to 87 atoms): 33 to 390 s each on 16 vCPUs (AMD EPYC)."]}